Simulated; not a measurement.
{"material": "ZrP", "structure_type": "space group Fm-3m", "space_group": "Fm-3m (225)", "method": "Plane-wave PAW DFT, on a perfect, fully ordered crystal. r²SCAN, PBEsol and RPBE each relaxed it at 0 K within its space group, and searched its primitive cell for a lower electronic or magnetic state. Each keeps its own lattice. The main method is r²SCAN, whose lattice and moments any further method takes, with no such search. Spin–orbit coupling is left out unless it's named. The linearised Boltzmann equation was solved with harmonic phonons and their couplings from density-functional perturbation theory. It leaves out thermal expansion, anharmonicity, defects, and scattering by other electrons or by spins. A mean resistivity is that of the mean conductivity. A mean free path is the Fermi surface's ρλ over the resistivity, unless it's weighted by the current.", "lab_check": "This method missed its lab check. At room temperature the main method differed from the measured phonon-limited resistivities of 10 compounds by a factor of 1.6 on average (7 too low). Studies of one compound can differ by 70%. It differed from 16 less certain values, most of which include defects' resistance, by a factor of 1.9 on average (15 too low).", "conventional_cell_by_method": {"r²SCAN": {"a_A": 5.2914}, "PBEsol": {"a_A": 5.2346}, "RPBE": {"a_A": 5.3193}}, "primitive_cell_in_r²SCAN": {"vectors_A": [[0.0, 2.6457, 2.6457], [2.6457, 0.0, 2.6457], [2.6457, 2.6457, 0.0]], "fractional_sites": [["Zr", 0.0, 0.0, 0.0], ["P", 0.5, 0.5, 0.5]]}, "doubts": ["Some of these results are doubtful; see the notes after them."], "by_method": {"r²SCAN": {"resistivity_uohm_cm": {"295 K": 27.7, "373 K": 35.4, "673 K": 62.9}, "at_295_K": {"mean_free_path_nm": 3.43, "current_weighted_mean_free_path_nm": 3.67}, "on_the_0_K_Fermi_surface": {"electron_phonon_coupling": 0.782, "transport_coupling": 1.17, "log_mean_phonon_meV": 16.1, "squared_plasma_energy_eV2": 44.7}}, "PBEsol": {"resistivity_uohm_cm": {"295 K": 22.9, "373 K": 29.5, "673 K": 52.8}, "at_295_K": {"mean_free_path_nm": 4.12, "current_weighted_mean_free_path_nm": 4.29}, "on_the_0_K_Fermi_surface": {"electron_phonon_coupling": 0.652, "transport_coupling": 0.946, "log_mean_phonon_meV": 17.6, "squared_plasma_energy_eV2": 43.4}}, "RPBE": {"resistivity_uohm_cm": {"295 K": 29.4, "373 K": 37.5, "673 K": 66.3}, "at_295_K": {"mean_free_path_nm": 3.29, "current_weighted_mean_free_path_nm": 3.48}, "on_the_0_K_Fermi_surface": {"electron_phonon_coupling": 0.762, "transport_coupling": 1.14, "log_mean_phonon_meV": 15.4, "squared_plasma_energy_eV2": 41.0}}, "r²SCAN with spin–orbit coupling": {"resistivity_uohm_cm": {"295 K": 27.8, "373 K": 35.5, "673 K": 63.1}, "at_295_K": {"mean_free_path_nm": 3.42, "current_weighted_mean_free_path_nm": 3.65}, "on_the_0_K_Fermi_surface": {"electron_phonon_coupling": 0.783, "transport_coupling": 1.18, "log_mean_phonon_meV": 16.1, "squared_plasma_energy_eV2": 44.7}}}, "mean_resistivity_at_295_K": {"range_across_methods_as_percent_of_their_mean": 24.0, "over_copper's_in_the_same_functional": {"r²SCAN": 16.7, "PBEsol": 14.2, "RPBE": 15.7, "r²SCAN with spin–orbit coupling": 16.8}}, "convergence_in_r²SCAN_at_295_K": {"meshes": {"electrons": [20, 20, 20], "phonons": [5, 5, 5], "scattering": [20, 20, 20]}, "compared_with": {"electrons": [28, 28, 28], "phonons": [7, 7, 7], "scattering": [28, 28, 28]}, "largest_change_of_the_resistivity_along_an_axis_percent": 0.2}, "notes_on_the_results": {"doubts": ["By 673 K its mean free path is as short as 1.5 nm, or a few atomic spacings, where the Boltzmann equation is unreliable."]}, "run_times": ["r²SCAN relaxation of the crystal, with a search for lower electronic states, in the DFT code (2 atoms): 16 s on 32 vCPUs (AMD EPYC).", "PBEsol relaxation of the crystal, with a search for lower electronic states, in the DFT code (2 atoms): 43 s on 32 vCPUs (Intel Xeon).", "RPBE relaxation of the crystal, with a search for lower electronic states, in the DFT code (2 atoms): 32 s on 32 vCPUs (Intel Xeon).", "r²SCAN phonons and phonon-limited resistivity, in the DFT code, 2 runs (2 atoms): 223 to 553 s each on 32 vCPUs (AMD EPYC 9755).", "PBEsol phonons and phonon-limited resistivity, in the DFT code, 2 runs (2 atoms): 221 to 402 s each on 32 vCPUs (AMD EPYC 9755, Intel Xeon).", "RPBE phonons and phonon-limited resistivity, in the DFT code, 2 runs (2 atoms): 140 to 166 s each on 32 vCPUs (Intel Xeon).", "r²SCAN with spin–orbit coupling phonons and phonon-limited resistivity, in the DFT code, 2 runs (2 atoms): 349 to 1,435 s each on 32 vCPUs (AMD EPYC, Intel Xeon).", "r²SCAN phonons and phonon-limited resistivity, in the DFT code (2 atoms): 83 s on one H100."]}